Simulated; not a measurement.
{"formula": "LaY3Se4", "space_group": "Pm-3m", "property": "orbital make-up of the electronic states", "method": {"name": "r²SCAN+rVV10, with Löwdin's projections of the states", "program": "our DFT code", "known_error": "In our tests on 61 crystals, our DFT code and VASP agreed within 0.05 eV on a centre and 1 point on a share nine times in ten, but another choice of orbitals often changes a share by 10 to 60% of itself, and typically moves a centre by 0.1 eV, or by 0.3 for an early metal's d and 0.7 for a metal's p."}, "notes": ["Our DFT code projects the states on free atoms' orbitals, made orthogonal by Löwdin's method, and our own script averages over energy, so counts and shares are approximate.", "A shell's centre is the mean energy of the middle 80% of its filled states, over all its element's atoms, and its marks are the means around their 10% and 90% points. Its count includes its share of the bonds, so a formally empty shell has one too.", "Energies are from the Fermi level, and states are counted down to −12 eV, or −17 for La 5d, Y 4d and Se 4p. A shell may have gaps between its marks, so its centre is a mean and needn't be a level. Weight in a distant band can pull a mark far out, and the centre too.", "Densities of states are of both spins, and are converged to about 5%, except beside narrow peaks and in dips. Those at the Fermi level are averaged over about 0.1 eV, so beside a steep edge they take in its tail.", "The rest of the states lies in shells that aren't named, such as most elements' outer s, or in no orbital, as between the atoms. Most metals' empty p shells aren't projected on, so their neighbours' counts and shares take in part of that weight.", "The d shells of La and Y are wide enough to take in part of the neighbours' states, so their weight in the filled states and at the Fermi level can be too high.", "The f shell of La is empty in the free atom, so its count is mixed in from other states, and its weight in the filled states and at the Fermi level depends much on the projection.", "These states are calculated without spin–orbit coupling, which would split Se 4p."], "structure": {"cell": {"a": 5.837}, "sites": [["La", "1a", 0, 0, 0], ["Y", "3c", 0, 0.5, 0.5], ["Se", "1b", 0.5, 0.5, 0.5], ["Se", "3d", 0.5, 0, 0]], "relaxed_in": "r²SCAN+rVV10", "starting_structure": "a calculated one from the Alexandria database"}, "values": {"filled_shells": {"La 5d": {"electrons_per_atom": 2.3, "centre_eV": null, "lower_mark_eV": null, "upper_mark_eV": -0.4}, "La 4f": {"electrons_per_atom": 0.2, "centre_eV": -2.46, "lower_mark_eV": -5.2, "upper_mark_eV": -0.1}, "Y 4d": {"electrons_per_atom": 2.1, "centre_eV": null, "lower_mark_eV": null, "upper_mark_eV": -0.3}, "Se 4p": {"electrons_per_atom": 4.5, "centre_eV": -5.07, "lower_mark_eV": -6.2, "upper_mark_eV": -4.1}}, "states_at_the_fermi_level_per_eV_per_atom": 0.54, "mean_states_per_eV_per_atom_in_ranges_from_the_fermi_level": {"−1.5 to 0 eV": 0.31, "−0.3 to 0 eV": 0.51, "0 to 0.3 eV": 0.55, "0 to 1.5 eV": 0.76}, "shares_at_the_fermi_level_percent": {"Y 4d": 63, "La 5d": 16, "Se 4p": 7, "La 4f": 5, "the rest": 8}, "states_at_the_fermi_level_per_eV_per_atom_of_its_element": {"La 5d": 0.69, "La 4f": 0.23, "Y 4d": 0.91, "Se 4p": 0.08}}, "ground_state": {"method": "r²SCAN+rVV10", "program": "our DFT code", "energy_above_hull_meV_per_atom": 42, "magnetic_order": "none"}, "notes_on_the_results": {"notes": ["Part of La 5d lies far down, among the s bands, which pull its lower mark down to −11.3 eV, and can pull its centre too, which comes out at −4.08 eV, so neither is given as a value.", "Part of Y 4d lies far down, among the s bands, which pull its lower mark down to −9.9 eV, and can pull its centre too, which comes out at −3.52 eV, so neither is given as a value.", "Within 1.5 eV of the Fermi level the density of states, per eV and atom and averaged over about 0.1 eV, is highest (1.13) at the upper end of that range. Within 1.5 eV of the Fermi level it is lowest (0.13) at the lower end of that range.", "The remaining notes are on the crystal's structure and ground state.", "Another structure of this formula, one from Alexandria in space group P6_3/mmc, lies 34 meV per atom below the crystal."]}, "run_times": {"this_property": ["Our DFT code, r²SCAN+rVV10 single point with density of states (8 atoms, 6×6×6 k-mesh, 11×11×11 k-mesh for the density of states): 37 s on 4 vCPUs (Intel Xeon)."]}}